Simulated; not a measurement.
{"material": "amorphous Si₆₄Al₃₆ oxynitride with 55% N", "nominal_atomic_percent": {"Al": 14.83, "N": 32.34, "O": 26.46, "Si": 26.37}, "how_its_cells_were_made": "The learned potential PET-MAD-S 1.6 cooled 6 melts of about 101 atoms (starting temperature 3700 to 4200 K) at 82 to 92 K/ps, with its pressure corrected to DFT's, to 45% of their starting temperature, and then to 300 K in a few ps. VASP, in r²SCAN+rVV10 without spin, then relaxed each glass's atoms and volume at 0 K. Springs kept the hot anions from pairing. So fast a quench leaves more disorder than a real glass has, and the composition may really crystallise or unmix.", "cell": "Number 1 of 6. One cell's values scatter about the glass's.", "atoms_in_the_cell": {"Al": 15, "N": 33, "O": 27, "Si": 27}, "structure": {"method": "A learned potential's quench, last relaxed in r²SCAN+rVV10 by our DFT code.", "cubic_cell_side_angstrom": 10.37, "positions_angstrom": {"Al": [[7.13, 5.03, 5.55], [4.77, 4.0, 3.98], [4.11, 8.65, 7.14], [9.33, 4.79, 7.27], [9.41, 0.13, 8.94], [3.2, 9.94, 4.18], [7.43, 8.19, 0.01], [0.85, 1.62, 7.38], [1.55, 7.02, 7.24], [0.17, 8.28, 0.32], [9.85, 8.66, 2.65], [7.44, 8.61, 4.92], [6.92, 9.92, 8.05], [2.76, 8.78, 1.71], [1.25, 0.71, 2.18]], "N": [[8.07, 8.56, 8.64], [6.1, 9.51, 3.97], [7.49, 1.24, 2.68], [4.69, 2.06, 7.59], [0.99, 9.28, 1.66], [8.88, 1.87, 5.02], [8.83, 3.94, 8.78], [9.82, 0.22, 6.88], [5.0, 2.63, 2.47], [2.24, 4.82, 1.76], [7.28, 2.96, 6.77], [7.27, 6.26, 10.21], [4.07, 10.15, 5.92], [4.07, 10.13, 2.37], [1.91, 0.77, 3.9], [9.92, 1.16, 2.4], [5.59, 1.86, 4.94], [7.04, 10.22, 6.23], [0.69, 3.41, 4.06], [4.77, 1.24, 10.36], [2.32, 0.62, 8.18], [7.83, 1.17, 8.37], [9.11, 9.53, 4.21], [5.18, 4.54, 5.96], [6.15, 3.55, 9.37], [8.88, 7.86, 1.2], [2.63, 8.2, 8.05], [4.68, 5.62, 3.19], [6.05, 9.32, 0.61], [2.23, 2.14, 6.21], [0.87, 3.89, 10.24], [2.45, 1.87, 1.36], [0.96, 8.14, 5.76]], "O": [[8.96, 4.73, 5.39], [6.7, 3.86, 4.01], [1.98, 5.89, 4.37], [0.5, 9.33, 9.3], [0.95, 6.75, 10.35], [6.91, 6.74, 4.66], [7.75, 5.92, 7.17], [5.2, 9.53, 8.45], [8.72, 8.09, 6.16], [5.09, 5.81, 8.43], [2.66, 8.34, 3.67], [0.05, 1.69, 9.05], [4.79, 7.27, 6.37], [2.73, 5.7, 7.0], [8.74, 2.65, 0.53], [0.18, 7.23, 3.32], [8.74, 0.04, 0.26], [3.05, 3.51, 4.04], [7.47, 5.68, 2.46], [5.93, 7.68, 2.34], [9.68, 5.25, 1.38], [3.43, 3.44, 9.72], [3.35, 7.24, 1.32], [3.19, 9.46, 10.27], [4.83, 5.25, 0.56], [10.11, 6.47, 7.69], [10.32, 3.25, 6.73]], "Si": [[9.84, 3.07, 9.77], [1.43, 7.42, 4.29], [1.97, 2.27, 4.59], [1.84, 4.54, 3.52], [4.36, 5.79, 6.96], [5.63, 2.89, 6.38], [4.8, 9.95, 10.04], [8.57, 7.28, 7.6], [8.2, 1.25, 6.55], [4.74, 2.56, 9.27], [8.63, 1.25, 1.32], [3.88, 5.82, 1.71], [9.99, 9.22, 5.78], [2.31, 3.29, 0.51], [6.2, 6.36, 3.19], [5.67, 0.19, 5.24], [8.91, 0.85, 3.68], [5.63, 9.26, 2.33], [5.93, 5.27, 9.73], [8.33, 6.16, 1.2], [2.13, 9.51, 8.91], [0.78, 5.36, 0.73], [7.5, 2.93, 8.51], [9.77, 3.32, 5.15], [4.12, 1.46, 1.63], [6.38, 2.34, 3.37], [3.36, 1.14, 6.97]]}}, "density": {"method": "The volume that VASP's r²SCAN+rVV10 gave after the learned potential's quench.", "known_error": "It was 4% from the measured density (root mean square) in 45 oxide glasses and dense films.", "g_per_cm3": 3.06}, "thermal_conductivity": {"method": "Calculated by the harmonic theory of Allen and Feldman, in r²SCAN+rVV10 without spin, by our plane-wave PAW DFT code. That relaxed the cell's atoms again at its volume, to 0.003 eV/Å, and found its force constants by perturbation theory, at 500 eV and Γ. They were interpolated to 4×4×4 wavevectors, with the long-ranged forces of the Born charges. A mode's diffusivity sums its couplings to the others by the heat flux, and we gave that sum's delta function a Gaussian's standard deviation of 1.7 meV, which is four spacings of the lower half of the modes. The modes have Bose–Einstein statistics, and the structure is frozen at every temperature. Anharmonicity, the long free paths of sound waves, any electrons' heat and a film's interfaces are left out.", "known_error": "It usually reads low, and it failed its check on films. For about 55 bulk oxide glasses at room temperature, it gave a median 0.8 of the measured value, and 0.65 to 1.1 for eight in ten. About a quarter of those were measured as diffusivities, which we multiplied by our own heat capacities. For 19 oxide and nitride films the median was 0.8 too, but that range was 0.5 to 1.6, and it predicted the changes between one laboratory's films no better than assuming none. In–Zn and In–Ga–Zn oxides read 0.45 to 0.75, and no oxide of Hf or Zr could be checked. Other temperatures are nearly unchecked, and the cold values can be much lower still, as Si₃N₄'s was at 100 K.", "cautions": ["Some of these results are doubtful; see the notes after them."], "at_300_k_w_per_m_k": 1.33, "along_x_y_and_z_at_300_k_w_per_m_k": [1.34, 1.31, 1.33], "by_temperature_w_per_m_k": {"100 K": 0.503, "150 K": 0.801, "200 K": 1.03, "250 K": 1.2, "300 K": 1.33, "400 K": 1.5, "500 K": 1.6, "600 K": 1.67}, "notes_on_the_results": {"cautions": ["In this cell, halving or doubling the Gaussian changes the value at 100 K by 15%."]}}, "dielectric_response": {"method": "Perturbation theory in r²SCAN+rVV10 by our DFT code, on a shifted 2×2×2 mesh, with the ions' part from the harmonic modes at Γ. One soft mode can dominate that part in a cell.", "known_error": "These weren't themselves checked against measurements. In 356 oxide cells both constants were a median 2% above those of a method in VASP, whose static constant erred by about 25% against measured oxides. That one was 1.6 to 1.8 times too high for five of nine films with much La or Zr, and only 0.4 to 0.6 of the four highest measured constants, those of Nb₂O₅, SrTa₂O₆, LaLuO₃ and a bismuth borate.", "electronic_dielectric_constant": 3.48, "static_dielectric_constant": 8.0, "mean_born_charges_e": {"Al": 2.83, "N": -2.3, "O": -1.97, "Si": 3.21}}, "run_times": ["r²SCAN+rVV10 relaxation, perturbation theory with a field and Allen–Feldman sums in our DFT code (102 atoms): 393 s on 16 vCPUs (AMD EPYC)."]}